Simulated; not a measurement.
{"formula": "BaMg8Zn4", "space_group": "I4/mmm", "property": "optical response and colour of a metal", "method": {"name": "r²SCAN", "program": "dft", "known_error": "In our tests on 21 metals, its reflectance near 633 nm missed the measured one by 4 percentage points in the median, but by 19 to 28 in copper, TiN and AuAl₂, and in an earlier test by 38 in VN."}, "notes": ["The spectrum is that of independent particles, without local fields or spin–orbit coupling. The free electrons' damping isn't calculated, but taken as 0.1 eV. The transitions between bands are smeared by 0.1 eV, and their lifetimes, which would smooth peaks and dips, are left out.", "A reflectance is a flat surface's at normal incidence, and the colour is that of its mirror reflection in daylight. They and ε are means over polarisations. The film is free-standing and has that mean ε, and the sunlight is AM1.5G. The sphere is far smaller than the wavelength, and a value for a range is a mean over photon energy.", "The lowest plasmon is taken as the first energy at which ε₁ rises through zero with an ε₂ under 2, or under 5 if that zero is sharp. The strongest peak of energy loss can lie far higher. Over 8 eV ε₁ often grazes zero, so the plasmon can be many eV wide, and another zero could have counted. Its energy hasn't been tested against measurement."], "values": {"unscreened_plasma_energy_of_free_electrons_eV": 4.43, "least_unscreened_plasma_energy_over_polarisations_eV": 3.77, "polarisation_of_plasmon_and_onset": "along c", "lowest_plasmon_eV": 10.73, "interband_onset_eV": null, "reflectance_percent": {"450 nm": 77, "550 nm": 79, "633 nm": 80, "650 nm": 80}, "permittivity_at_633_nm": {"ε1": -25, "ε2": 20}, "interband_ε2": {"0.5 eV": 119, "0.75 eV": 79, "1 eV": 58, "1.25 eV": 51, "1.5 eV": 42, "2 eV": 19, "3 eV": 7.5, "5 eV": 1.8}, "plasmonic_quality_−ε1/ε2_at_633_nm": 1.2, "colour_CIELAB": {"L*": 91, "a*": 0, "b*": 2, "C*": 2}, "sunlight_absorbed_by_an_opaque_piece_percent": 22, "daylight_through_a_10_nm_film_percent": 20, "width_of_hyperbolic_range_eV": 0.0, "absorption_of_a_small_sphere_in_water_um2_per_um3": {"400 to 700 nm": 10, "700 to 1350 nm": 2.4}, "mean_interband_ε2_from_800_to_2500_nm": 66}, "structure": {"cell": {"a": 10.011, "c": 5.53}, "sites": [["Ba", "2a", 0, 0, 0], ["Mg", "8i", 0.3521, 0, 0], ["Mg", "8j", 0.2786, 0.5, 0], ["Zn", "8f", 0.25, 0.25, 0.25]], "relaxed_in": "r²SCAN", "starting_structure": "a calculated one from the Alexandria database"}, "ground_state": {"method": "r²SCAN", "program": "dft", "energy_above_hull_meV_per_atom": 27, "magnetic_order": "none"}, "notes_on_the_results": {"notes": ["The free electrons' plasma energy is 4.43 eV (3.8 across c and 5.5 along c). The plasmon is given for light polarised along c, where the crystal conducts best. With the transitions between bands, the lowest plasmon lies at 10.73 eV, where that polarisation's ε₁ rises through zero and ε₂, with the free electrons' part, is 0.28.", "For light polarised along c, the ε₂ of the transitions between bands is already over 1 at 0.3 eV, the lowest energy that is looked at, so no onset is given. A clear window, in which it stays under 1 just above the plasmon, is looked for only where the plasmon lies under 5 eV.", "At 633 nm, depending on the polarisation, it reflects 78% across c and 84% along c, a contrast of 6 points.", "The absorption of a small sphere of it in water has no strong, clear peak between 0.5 and 5 eV, but rises to 254 μm² per μm³ by 5 eV. The sphere's plasmon needs ε₁ near −3.5 and a small ε₂."]}, "run_times": {"this_property": ["r²SCAN single point with independent-particle optics (13 atoms, 256 k-points, 128-point k-mesh for the optics, 155 bands, k·p interpolation between the k-points): 2.0 min on 4 vCPUs (AMD EPYC)."]}}